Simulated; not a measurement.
{"molecule": "ReO3(OMe)", "what": "The cross section and rate for the ionisation of methoxotrioxorhenium by electrons, with its polarisability, in the gas", "formula": "CH3O4Re", "ligands": {"OMe": "methoxo"}, "about": "Each species is calculated as one molecule in vacuum, in its lowest form found. Molecules are chosen to fill series, and some have never been made.", "series": ["The ions of ReO3X, in the gas", "The ions of ReOₙ(OMe), in the gas"], "method": {"structure": "The lowest form found of the neutral, a singlet, from starts that the learned potential OrbMol-v2 proposed. It was relaxed in ωB97X-D3(BJ), in PySCF.", "cross_section": "The binary-encounter-Bethe (BEB) model of Kim and Rudd (Phys. Rev. A 50, 3954), a formula with no fitted constant, on the binding and kinetic energies of Hartree–Fock orbitals from PySCF 2.15.1. Those are in def2-TZVP. The level with the largest share (51%) of the orbital that ωB97X-D3(BJ)'s ion lacks is moved to ωB97M-V's vertical ionisation energy, as is any that lies above that, and the others keep Hartree–Fock's energies, which are often too deep. The rates depend strongly on those levels, so they're rougher than the peak. It's the total over all the ions that a collision gives, but leaves out excitation followed by autoionisation. Orbitals of like energies are listed together. Atoms beyond Ne have that basis uncontracted, and SBKJC core potentials, after Huo and Kim (Chem. Phys. Lett. 319, 576). Ionisation from those cores is left out.", "on_G₀W₀'s_levels": "The same sum, on ωB97X-D3(BJ)'s orbitals in that basis, with their binding energies from PySCF's G₀W₀ (density-fitted, by analytic continuation), and with no level moved. Each estimates a band of the photoelectron spectrum, without spin–orbit coupling, though beyond about 20 eV a real band often breaks up into satellites. Levels that DFT puts deeper than 40 eV only keep DFT's energies, and are marked so. A level's make-up is Löwdin's, in the free atoms' orbitals.", "dipole_and_polarisability": "ωB97M-V without its VV10 term, in PySCF, with all electrons in x2c-TZVPPall and diffuse functions. The polarisability is the electronic part alone, from the dipole in small static fields."}, "checks_against_measurements": ["On 1 measured peak cross section of a transition metal's compound, BEB on Hartree–Fock's levels is off by 0.30 Å² (2.0%), but that is too few to judge. BEB on G₀W₀'s levels is off by 9.7%.", "The rates, and the cross sections away from the peak, aren't checked.", "On 23 measured first photoelectron bands of transition metals' compounds (mostly closed shells), G₀W₀ is off by a mean of 0.25 eV (2.6%) and at most 0.7 eV, which passes the limit of 5% that was set beforehand. Their deeper levels aren't checked.", "On 16 measured polarisabilities (of hydrides, halides, three metallocenes and OsO4), ωB97M-V is off by a mean of 0.31 Å³ (3.6%), which passes the limit of 6% that was set beforehand, as do its trends. It had no case like this one, so this counts as unchecked."], "doubts": ["Some of these results are doubtful; see the notes after them."], "vertical_ionisation_energy_eV": {"ωB97M-V": 11.74, "PBE0-D3(BJ)": 11.53, "r²SCAN-D4": 11.28, "B2GP-PLYP-D3(BJ)": 12.09, "CCSD(T)": 11.76}, "Hartree–Fock_orbitals_[binding_eV,kinetic_eV,electrons]": [[13.6, 60.2, 2, "moved to the ionisation energy"], [13.8, 61.4, 4], [14.2, 57.7, 4], [15.0, 55.3, 2], [16.5, 56.4, 2], [16.8, 47.6, 2], [17.1, 53.3, 2], [18.4, 56.5, 4], [18.9, 46.5, 2], [19.1, 41.5, 2], [19.7, 48.1, 2], [26.6, 43.4, 2], [35.2, 82.3, 4], [35.9, 78.9, 2], [38.2, 72.0, 2], [64.2, 53.3, 6], [106.9, 39.9, 2], [308.2, 436.0, 2], [561.3, 794.6, 8]], "BEB_cross_section_Å²": {"12 eV": 0.015, "15 eV": 0.367, "20 eV": 2.03, "30 eV": 5.6, "50 eV": 9.22, "70 eV": 10.5, "100 eV": 11.0, "200 eV": 9.6, "500 eV": 6.08, "1000 eV": 3.8}, "its_peak": {"eV": 98, "Å²": 11.0}, "BEB_rate_coefficient_for_Maxwellian_electrons_m³_per_s": {"kT = 2 eV": {"value": 6e-17, "with_the_methods'_highest_and_lowest_ionisation_energies": [5.5e-17, 6.8e-17]}, "kT = 3 eV": {"value": 7.8e-16, "with_the_methods'_highest_and_lowest_ionisation_energies": [7.4e-16, 8.3e-16]}, "kT = 5 eV": {"value": 7.5e-15, "with_the_methods'_highest_and_lowest_ionisation_energies": [7.3e-15, 7.8e-15]}, "kT = 10 eV": {"value": 5.3e-14, "with_the_methods'_highest_and_lowest_ionisation_energies": [5.3e-14, 5.4e-14]}}, "on_G₀W₀'s_levels": {"G₀W₀_levels_[binding_eV,kinetic_eV,electrons,make-up]": [[11.9, 64.7, 4, "94% O 2p"], [12.2, 64.0, 2, "94% O 2p"], [12.5, 60.2, 4, "84% O 2p"], [13.2, 60.6, 2, "81% O 2p"], [14.5, 59.5, 2, "68% O 2p"], [15.1, 49.9, 4, "42% O 2p, 22% Re 5d"], [15.8, 55.9, 4, "56% O 2p, 36% Re 5d"], [17.1, 41.7, 4, "40% O 2p, 27% C 2p"], [17.8, 49.2, 2, "45% O 2p, 24% C 2p"], [23.7, 45.6, 2, "38% C 2s, 29% H 1s"], [29.4, 82.4, 6, "81% O 2s"], [32.2, 72.3, 2, "68% O 2s"], [57.1, 53.2, 6, "96% Re 5p", "DFT's"], [95.1, 40.4, 2, "96% Re 5s", "DFT's"], [282.1, 435.6, 2, "99% C 1s", "DFT's"], [524.5, 793.9, 8, "100% O 1s", "DFT's"]], "BEB_cross_section_Å²": {"12 eV": 0.00771, "15 eV": 0.866, "20 eV": 3.41, "30 eV": 7.53, "50 eV": 11.6, "70 eV": 12.9, "100 eV": 13.2, "200 eV": 11.3, "500 eV": 7.06, "1000 eV": 4.39}, "its_peak": {"eV": 92, "Å²": 13.2}, "BEB_rate_coefficient_for_Maxwellian_electrons_m³_per_s": {"kT = 2 eV": 1.2e-16, "kT = 3 eV": 1.4e-15, "kT = 5 eV": 1.2e-14, "kT = 10 eV": 7.3e-14}, "agreement": "Its first level, at 11.86 eV, is 1% above ωB97M-V's vertical ionisation energy. Its peak is 20% above that on Hartree–Fock's levels, and its rate at kT = 3 eV is 78% above theirs."}, "in_ωB97M-V": {"dipole_moment_D": 3.96, "mean_polarisability_Å³": 9.34}, "atoms_in_ωB97X-D3(BJ)_Å": "Re 0.000 0.000 0.000; O 1.176 -0.178 -1.205; O -0.248 1.650 0.290; O 0.463 -0.798 1.417; C -2.292 -0.326 -1.759; O -1.582 -0.748 -0.588; H -2.577 0.724 -1.664; H -3.184 -0.948 -1.833; H -1.667 -0.466 -2.644", "notes_on_the_results": {"doubts": ["In the reference determinant of B2GP-PLYP-D3(BJ), ReO3(OMe)⁺ at the neutral's structure is a mixture of spins (⟨S²⟩ is 0.97, against 0.75 for a pure doublet), which makes B2GP-PLYP-D3(BJ) less sure."]}, "run_times": ["ωB97X-D3(BJ) relaxations of a neutral species, with its vibrations, and its single points in four functionals and with spin–orbit coupling, and its ions at that structure, its Hartree–Fock orbitals and its dipole in small fields, in PySCF (9 atoms): 582 s on 8 vCPUs (AMD EPYC).", "ωB97X-D3(BJ) single points of a neutral and its cation, with the neutral's Hartree–Fock orbitals and G0W0 levels, in PySCF (9 atoms): 67 s on 4 vCPUs (AMD EPYC)."]}